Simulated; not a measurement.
{"formula": "Ba8As5F", "space_group": "I-4", "property": "effective masses", "method": {"name": "r²SCAN+rVV10 without spin–orbit coupling or phonons, as the bare bands' conductivity masses, averaged over each edge's carriers at 300 K", "program": "The DFT code and BoltzTraP2 26.3.1", "known_error": "In our tests against HSE06 with spin–orbit coupling, r²SCAN's mean masses were 8% off for the electrons of 12 semiconductors and 13% off for the holes of nine, which were mostly too light."}, "notes": ["A carrier's mass is the harmonic mean over directions.", "The distance to the next band is the least at one k-point, among the states within 0.1 eV of the edge.", "Coordinates of k are in the reciprocal axes of the conventional cell.", "The remaining notes are on the crystal's structure and ground state.", "The gap in r²SCAN+rVV10 is typically 20 to 30% too narrow, by our tests."], "values": {"electron_mass_mₑ": 0.51, "electron_masses_by_direction_mₑ": {"in the ab plane": 0.92, "along c": 0.27}, "electron_density_of_states_mass_mₑ": 0.56, "effective_density_of_conduction_states_at_300_K_per_cm3": 1e+19, "conduction_bottom_at": "Γ", "distance_to_the_next_conduction_band_eV": 0.2, "hole_mass_mₑ": 0.84, "hole_masses_by_direction_mₑ": {"in the ab plane": 0.74, "along c": 1.2}, "hole_density_of_states_mass_mₑ": 2.0, "effective_density_of_valence_states_at_300_K_per_cm3": 7e+19, "valence_top_at": "near k = (0.03, 0.13, 0)", "distance_to_the_next_valence_band_eV": 0.0}, "structure": {"cell": {"a": 9.773, "c": 9.941}, "sites": [["Ba", "8g", 0.0672, 0.1889, 0.3039], ["Ba", "8g", 0.0714, 0.3142, 0.9306], ["As", "2a", 0, 0, 0], ["As", "8g", 0.1263, 0.2475, 0.621], ["F", "2c", 0, 0.5, 0.25]], "relaxed_in": "r²SCAN+rVV10", "starting_structure": "a calculated one from the Alexandria database"}, "ground_state": {"method": "r²SCAN+rVV10", "program": "dft", "energy_above_hull_meV_per_atom": 36, "magnetic_order": "none"}, "notes_on_the_results": {"notes": ["The valence band comes within 0.02 eV of its top at Γ too."]}, "run_times": {"this_property": ["r²SCAN+rVV10 single point with band energies, 6 runs (14 atoms, 3×3×3 k-mesh): from 12 s (bands at 20 k-points) to 72 s (bands at 320 k-points) on 16 vCPUs (AMD EPYC), summing to 4.3 min.", "r²SCAN+rVV10 single point with band energies (14 atoms, 3×3×3 k-mesh, bands at 1 k-point): 17 s on 4 vCPUs (AMD EPYC).", "BoltzTraP2, band interpolation and Boltzmann transport (14 atoms, 7 bands, 641 irreducible k-points): 10 s on 4 vCPUs (Intel Xeon).", "Together these used 71 vCPU-minutes."]}}